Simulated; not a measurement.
{"formula": "Fe3Ni2Rh3", "space_group": "Immm", "property": "magnetocrystalline anisotropy and orbital moments", "method": {"name": "r²SCAN with spin–orbit coupling, in the projected form, by second variation, summed by tetrahedra", "program": "dft", "known_error": "On 20 ferromagnetic metals in our tests, given their measured structures and orders, it had the measured easy direction for 16 and the anisotropy constant within a factor of two for 10, but another order can reverse its sign. r²SCAN has no unique form for spins that can tilt. On 60 random magnets with small cells, in the DFT code but with smearing, older PAW data and coarser k-meshes, the spin–orbit part in its multicollinear form, which we trust less, differed from the projected form's by a median of 21%, and had the other sign for 6. In the projected form, second variation came within 10% of self-consistent runs for 56 of the 58 of those that had both."}, "notes": ["These values belong to the calculated collinear order, which may well not be the real one, and another order would have others.", "The anisotropy field is 2K/M, the magnetic hardness is √(K/μ₀M²), and the bound on the energy product is for a coercivity as large as that field.", "The anisotropy is for 0 K, and includes the dipolar energy. We haven't tested the orbital moments against measurements.", "An element's sites are numbered as they come in the structure.", "The remaining notes are on the crystal's structure and ground state.", "r²SCAN puts the magnetic metals Cr, Fe and Co too low in energy beside many of their compounds, so one that has been made can seem unstable, most of all where that element is among its competing phases.", "r²SCAN can give a metal moments that are too large, or that the real one lacks, and can choose the wrong order."], "caution": "The crystal's structure or ground state is in some doubt; see the notes after the results.", "structure": {"cell": {"a": 3.052, "b": 4.107, "c": 16.224}, "sites": [["Fe", "2a", 0, 0, 0], ["Fe", "4j", 0.5, 0, 0.3669], ["Ni", "4i", 0, 0, 0.2565], ["Rh", "2c", 0.5, 0.5, 0], ["Rh", "4j", 0.5, 0, 0.1276]], "relaxed_in": "r²SCAN", "starting_structure": "a calculated one from the Alexandria database"}, "values": {"anisotropy_constant_MJ_per_m3": 1.12, "anisotropy_energy_meV_per_magnetic_atom": 0.14, "easy_axis": "c", "direction_is_clear_of_the_k_point_error": true, "anisotropy_field_T": 1.7, "magnetic_hardness_parameter": 0.71, "bound_on_the_energy_product_kJ_per_m3": 549, "spin_magnetisation_T": 1.66, "orbital_moments_μB": {"spins along c": {"Fe1": 0.064, "Fe2": 0.056, "Ni": 0.064, "Rh1": 0.066, "Rh2": 0.067}, "spins along a": {"Fe1": 0.061, "Fe2": 0.054, "Ni": 0.056, "Rh1": 0.064, "Rh2": 0.066}}}, "ground_state": {"method": "r²SCAN", "program": "dft", "energy_above_hull_meV_per_atom": 38, "magnetic_order": "ferromagnetic"}, "notes_on_the_results": {"notes": ["Spin–orbit coupling is added to the collinear state by second variation. In r²SCAN the spin moments within atomic spheres are Fe1 3.43, Fe2 3.31, Ni 0.90, Rh1 1.09, Rh2 1.03 μB. The magnetic atoms are taken to be those of Fe1, Fe2 and Ni.", "The easiest direction is c. Spins along a cost 0.142 meV per magnetic atom more, and along b, the hardest, 0.145. The barrier between the first two is K = 1.12 MJ/m³, to within about 0.04 from the k-points and how they are summed.", "In meV per magnetic atom, the energy along a less that along c is made of +0.143 from spin–orbit coupling in second variation with smearing, +0.007 from removing the smearing and −0.008 from the dipolar fields between the atoms (without a sample's shape). Half the change in each element's spin–orbit energy is Fe +0.058, Ni +0.091, Rh −0.007. That splits what two elements cause together equally between them, and would add up to the first part if second order were exact.", "Orbital moments are means over a site's atoms, projected on orthogonalised (Löwdin) atomic orbitals, in second variation, and positive where parallel to the atom's spin.", "The dipolar part is summed over the spin density of the run without spin–orbit coupling. It leaves out each atom's field on itself, taking an atom to be all the points that lie nearest to it.", "In its projected form, r²SCAN sees the spin density only along the direction that is being tested, so a tilt of the spins away from that direction has no exchange field.", "The finest k-mesh has 3,200 points. The directions' energies are summed on it by tetrahedra, which have no smearing but converge more slowly with the k-mesh. The density, the spin and orbital moments and the elements' shares have a Gaussian smearing of 0.1 eV. The PAW data and the cutoff, of 561 eV, are the defaults of the DFT code.", "The remaining notes are on the crystal's structure and ground state.", "The crystal's relaxation moved far from the starting structure.", "The ground state leaves out spin–orbit coupling, which is strong on Rh, and can change or remove the moments, and with them the order and any gap."]}, "run_times": {"this_property": ["r²SCAN single point (8 atoms, 400 k-points, spin-polarised): 68 s on 4 vCPUs (Intel Xeon).", "NumPy and SciPy, dipolar sum over the spin density: 7 s on 4 vCPUs (Intel Xeon).", "r²SCAN single point with force-theorem magnetic anisotropy, continued from the converged state (8 atoms, 400 k-points, 3,200-point k-mesh for the non-self-consistent bands, spin-polarised): 10 min on 4 vCPUs (Intel Xeon).", "Together these used 45 vCPU-minutes."]}}